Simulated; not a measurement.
{"formula": "Yb3InC", "space_group": "Pm-3m", "property": "electric field gradients and quadrupole couplings", "method": {"name": "r²SCAN", "program": "dft", "known_error": "In our tests on 74 crystals, none a known magnet or with a U, 83 quadrupole couplings lay typically 10% from the measured ones, but small ones can be far off, and in four salts with nearly degenerate d orbitals Fe's Mössbauer splittings were mostly 1.6 to 3 times too large."}, "notes": ["The gradients are for atoms at rest. Vzz is the tensor's principal value of largest size, in 10²¹ V/m², and η its asymmetry.", "Nothing at Yb counts as a value, since the f shell may be partly filled, and this calculation can't be relied on for which of its orbitals are filled.", "Vzz at other sites: In 0 by symmetry, C 0 by symmetry.", "Spin–orbit coupling is left out, which can move the gradients at and beside Yb and In. In our tests it moved some heavy elements' by next to nothing, and Bi's in Bi₂Se₃ by over half.", "The gradients are those of the magnetic state, whose order, uneven filling of the orbitals or slight distortion can give a site a gradient or an asymmetry that the structure's symmetry forbids.", "The remaining notes are on the crystal's structure and ground state.", "r²SCAN binds trivalent Yb too weakly, by about 0.6 eV for each Yb atom beyond its usual error, and divalent YbCl₂ by 0.4, in our tests against measurement. It also puts Yb's filled 4f levels too high, which narrows the gap of a compound of divalent Yb or closes it.", "r²SCAN can give a metal moments that are too large, or that the real one lacks, and can choose the wrong order."], "caution": "Some of these results are doubtful; see the notes after them.", "values": {"sites": null}, "structure": {"cell": {"a": 4.887}, "sites": [["Yb", "3c", 0, 0.5, 0.5], ["In", "1a", 0, 0, 0], ["C", "1b", 0.5, 0.5, 0.5]], "relaxed_in": "r²SCAN", "starting_structure": "a calculated one from the Materials Project"}, "ground_state": {"method": "r²SCAN", "program": "dft", "energy_above_hull_meV_per_atom": 48, "magnetic_order": "ferromagnetic"}, "notes_on_the_results": {"notes": ["At Yb, Vzz = −38.5 along ⟨100⟩ (towards a neighbouring C) and η = 0.", "At another element's site that isn't called unsure, a coarser mesh of k-points may change the gradient by up to a quarter, or by 0.04 × 10²¹ V/m² where it is small.", "The remaining notes are on the crystal's structure and ground state.", "One compound that might be among its lowest competing phases, Yb₂₈In₁₁ (structure by analogy, space group Imm2, with 39 atoms in its primitive cell), went uncalculated, so the energy above the hull may be too low.", "Spin–orbit coupling takes the ground state's density of states at the Fermi level from 2.33 to 3.20 per eV per atom. So large a change may come from a sharp peak, and is then unreliable."]}, "run_times": {"this_property": ["r²SCAN single point with electric field gradients, 2 runs (5 atoms, spin-polarised): 55 s (1,458 k-points) and 1.8 min (3,456 k-points) on 4 vCPUs (AMD EPYC)."]}}